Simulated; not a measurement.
{"formula": "K6Yb3P5S20", "space_group": "C2/c", "property": "relaxed structure and ground state", "method": {"name": "revPBE+D3", "program": "dft", "in_general": "The crystal is relaxed with density functional theory in a plane-wave PAW code, using revPBE+D3, with spin. That is revPBE, a GGA functional, with the D3(BJ) correction for dispersion forces. DFT starts from a learned potential's guess (PET-MAD or PET-OMat) where that lies near the starting structure, and from the starting structure too where the guess goes far. A few collinear magnetic orders are tried wherever a moment survives, and the relaxation keeps the starting symmetry unless such an order lowers it. All this is at 0 K, for perfectly ordered crystals, without zero-point energy, spin–orbit coupling or a Hubbard U.", "caveats": ["The ground state's runs didn't search the filling of the open d or f shell, so a state of lower energy, perhaps with a gap, may have been missed."]}, "notes": ["Yb's 4f electrons are in the valence. Functionals often place such levels poorly, and we haven't tested revPBE+D3 on them."], "values": {"volume_Å3_per_atom": 26.87, "density_g_per_cm3": 2.82, "formation_energy_eV_per_atom": -1.009, "band_gap_eV": 0.0, "magnetic_order": "ferromagnetic", "net_spin_moment_μB_per_formula_unit": 3.0, "largest_atomic_spin_moment_μB": 0.6}, "structure": {"cell": {"a": 26.813, "b": 12.334, "c": 24.783, "beta": 116.91}, "sites": [["K", "8f", 0.0309, 0.183, 0.0177], ["K", "8f", 0.0748, 0.2134, 0.2206], ["K", "8f", 0.073, 0.1775, 0.7316], ["K", "8f", 0.1629, 0.3184, 0.5775], ["K", "8f", 0.1732, 0.4307, 0.366], ["K", "8f", 0.2126, 0.3041, 0.0736], ["Yb", "8f", 0.0129, 0.4836, 0.8732], ["Yb", "8f", 0.1297, 0.0107, 0.4446], ["Yb", "8f", 0.2361, 0.0571, 0.2465], ["P", "8f", 0.068, 0.2657, 0.4095], ["P", "8f", 0.0895, 0.2627, 0.9049], ["P", "8f", 0.1253, 0.4406, 0.6952], ["P", "8f", 0.166, -0.009, 0.6006], ["P", "8f", 0.1833, 0.0461, 0.345], ["S", "8f", 0.0248, 0.1222, 0.3936], ["S", "8f", 0.0386, 0.1326, 0.8965], ["S", "8f", 0.0423, 0.3633, 0.4605], ["S", "8f", 0.0485, 0.3446, 0.3292], ["S", "8f", 0.0613, 0.3478, 0.825], ["S", "8f", 0.0676, 0.3469, 0.6265], ["S", "8f", 0.0811, 0.4637, 0.2263], ["S", "8f", 0.0897, 0.3696, 0.9695], ["S", "8f", 0.0929, 0.0502, 0.5347], ["S", "8f", 0.1, 0.0415, 0.3231], ["S", "8f", 0.1518, 0.2356, 0.4523], ["S", "8f", 0.1667, 0.2002, 0.9291], ["S", "8f", 0.1547, 0.1463, 0.1424], ["S", "8f", 0.1705, 0.4665, 0.1644], ["S", "8f", 0.1797, 0.3466, 0.7659], ["S", "8f", 0.1972, 0.0845, 0.802], ["S", "8f", 0.2033, 0.187, 0.3136], ["S", "8f", 0.2074, 0.1058, 0.6657], ["S", "8f", 0.2133, 0.0489, 0.0576], ["S", "8f", 0.2321, 0.0381, 0.4365]], "relaxed_in": "revPBE+D3", "starting_structure": "a measured one from the Crystallography Open Database", "before_relaxation": {"space_group": "C2/c", "cell": {"a": 27.12, "b": 12.551, "c": 25.193, "beta": 118.94}, "sites": [["K", "8f", 0.0308, 0.1786, 0.0217], ["K", "8f", 0.0686, 0.2107, 0.2303], ["K", "8f", 0.0722, 0.2054, 0.732], ["K", "8f", 0.1682, 0.3326, 0.577], ["K", "8f", 0.1779, 0.4018, 0.3624], ["K", "8f", 0.2178, 0.2899, 0.0736], ["Yb", "8f", 0.0141, 0.4903, 0.8775], ["Yb", "8f", 0.125, 0.0062, 0.4374], ["Yb", "8f", 0.2327, 0.0302, 0.2434], ["P", "8f", 0.0674, 0.2624, 0.4078], ["P", "8f", 0.0831, 0.2621, 0.9056], ["P", "8f", 0.1267, 0.4623, 0.69], ["P", "8f", 0.1697, 0.0006, 0.5947], ["P", "8f", 0.1773, 0.0278, 0.3362], ["S", "8f", 0.021, 0.1267, 0.3848], ["S", "8f", 0.0341, 0.1338, 0.8969], ["S", "8f", 0.0454, 0.356, 0.4604], ["S", "8f", 0.0503, 0.3509, 0.332], ["S", "8f", 0.0505, 0.3483, 0.8263], ["S", "8f", 0.0679, 0.3733, 0.6204], ["S", "8f", 0.0821, 0.4445, 0.2177], ["S", "8f", 0.0863, 0.3658, 0.9706], ["S", "8f", 0.0935, 0.0479, 0.5278], ["S", "8f", 0.0951, 0.0302, 0.3158], ["S", "8f", 0.1503, 0.2248, 0.4515], ["S", "8f", 0.1599, 0.2024, 0.9277], ["S", "8f", 0.163, 0.1311, 0.1393], ["S", "8f", 0.1736, 0.4496, 0.1634], ["S", "8f", 0.1819, 0.3695, 0.7601], ["S", "8f", 0.1911, 0.1003, 0.7954], ["S", "8f", 0.1958, 0.1628, 0.3013], ["S", "8f", 0.2087, 0.1166, 0.6585], ["S", "8f", 0.2154, 0.0325, 0.0523], ["S", "8f", 0.2264, 0.0249, 0.4279]]}}, "measured": ["The calculation began from the structure of COD 4112969 (Journal of the American Chemical Society, 2004, doi:10.1021/ja0474648)."], "notes_on_the_results": {"notes": ["Relaxed K₆Yb₃P₅S₂₀: space group C2/c, 136 atoms in the primitive cell, 26.87 Å³ per atom, 2.82 g/cm³", "Neighbours: K1 has 8 S (7 at 3.16 to 3.39 and 1 at 3.91 Å). K2 has 7 S at 3.09 to 3.58 Å. K3 has 7 S (6 at 3.19 to 3.39 and 1 at 3.85 Å) [2 more S at 4.38 to 4.44 Å]. K4 has 8 S at 3.15 to 3.71 Å. K5 has 8 S at 3.12 to 3.84 Å [1 more S at 4.39 Å]. K6 has 8 S at 3.17 to 3.56 Å [1 more S at 4.15 Å]. Yb1 and Yb3 have 6 S at 2.69 to 2.74 Å. Yb2 has 8 S at 2.77 to 2.87 Å. P1, P2, P3, P4 and P5 have 4 S at 2.03 to 2.08 Å. S1, S2, S3, S7, S8, S10, S11, S12, S14, S16 and S20 have 1 P at 2.03 to 2.07 Å, 1 Yb at 2.69 to 2.87 Å and 2 K at 3.09 to 3.56 Å. S4, S9, S13 and S17 have 1 P at 2.04 to 2.08 Å, 1 Yb at 2.72 to 2.86 Å and 3 K at 3.18 to 3.71 Å. S5 has 1 P at 2.06 Å, 1 Yb at 2.71 Å and 3 K (1 at 3.25, 1 at 3.84 and 1 at 3.85 Å). S6 has 1 P at 2.06 Å, 1 Yb at 2.74 Å and 3 K (1 at 3.29, 1 at 3.31 and 1 at 3.91 Å). S15 has 1 P at 2.06 Å, 1 Yb at 2.69 Å and 2 K at 3.32 and 3.76 Å. S18 has 1 P at 2.05 Å, 1 Yb at 2.69 Å and 2 K at 3.27 and 3.65 Å. S19 has 1 P at 2.05 Å, 1 Yb at 2.78 Å and 2 K at 3.12 and 3.17 Å. The shortest K–P distance is 3.76 Å.", "DFT ends in this structure both from the starting structure and from a learned potential's guess.", "Formation energy: −1.009 eV per atom, from bcc K (space group Im-3m), fcc Yb (space group Fm-3m), black P (space group Cmce; measured enthalpies usually start from red P or else from white P, which lies higher) and orthorhombic S₈ (space group Fddd).", "Magnetism: undecided, since a doubled cell would be over our limit of 160 atoms, and so no order that alternates from cell to cell was tried. The results here are for the lowest order that was found without doubling the cell, which is ferromagnetic, with a net moment of 3.00 μB per formula unit (μ₀M = 0.038 T). There too, the lowest states are too close to rank with confidence. The moments within atomic spheres, whose radii are about 0.4 of each atom's shortest bond and so grow with it, are Yb1 0.58, Yb2 0.60, Yb3 0.58, S1 0.05, S2 0.04, S3 0.03, S5 0.04, S8 0.03, S10 0.04, S12 0.05, S16 0.06, S18 0.05, S19 0.05, S20 0.04 μB.", "This is the lowest state found from 54 collinear starts (12 more did not converge). On the structure relaxed from parallel spins, rougher runs with fewer k-points give the states these energies in meV per Yb, by the share of pairs that are opposed: parallel, 0; all of Yb1–Yb1 at 5.83 Å, all of Yb3–Yb3 at 6.20 Å, all of Yb1–Yb1 at 6.64 Å and none of Yb1–Yb2 at 6.72 Å, +1.2; none of Yb1–Yb1 at 5.83 Å, none of Yb3–Yb3 at 6.20 Å, all of Yb1–Yb1 at 6.64 Å and none of Yb1–Yb2 at 6.72 Å, +1.2. The list leaves out further states, from +1.4 up.", "Band gap (revPBE+D3): none, or under 0.05 eV. Its Fermi level lies about 0.2 eV below a gap of about 2.5 eV, with 12 holes between them for every 136 atoms. The density of states at the Fermi level, averaged over about 0.1 eV, is 0.68 per eV per atom. Its spin polarisation is 94%, in favour of the minority spin. It is a half-metal: the majority spin has a gap of 2.74 eV, with the Fermi level 0.08 eV above the gap's lower edge. But the average reaches an edge of that gap, so the polarisation isn't a half-metal's 100% in the other spin, and the crystal may only be near one."]}, "run_times": {"this_calculation": ["The learned potential PET-MAD, first guess at the structure, which DFT may not use (136 atoms): 44 s on 4 vCPUs (AMD EPYC).", "revPBE+D3 single point, with its SCF unconverged, 74 runs (136 atoms, spin-polarised): from 12 min (3 k-points) to 5.6 h (15 k-points, light settings) on 16 vCPUs, summing to 152 h.", "revPBE+D3 single point, with its SCF unconverged, 6 runs (136 atoms, 30 k-points, spin-polarised): 79 min to 11 h each on 32 vCPUs, summing to 32 h.", "revPBE+D3 single point, 46 runs (136 atoms, spin-polarised): from 31 min (30 k-points) to 6.1 h (15 k-points, light settings) on 32 vCPUs, summing to 108 h.", "revPBE+D3 single point, 11 runs (136 atoms): from 2.4 min (15 k-points, light settings) to 3.5 h (15 k-points, spin-polarised, light settings) on 16 vCPUs, summing to 12 h.", "revPBE+D3 relaxation, with its SCF unconverged (136 atoms, 12 k-points, spin-polarised): 69 min on 16 vCPUs (AMD EPYC).", "revPBE+D3 relaxation (136 atoms, 12 k-points, spin-polarised, 12 steps): 15 h on 32 vCPUs (Intel Xeon).", "revPBE+D3 relaxation (136 atoms, 9 k-points, spin-polarised, 9 steps): 89 min on 16 vCPUs (AMD EPYC).", "revPBE+D3 single point, out of memory, 20 runs (136 atoms, spin-polarised): from 1 s to 4 s (both of those: 15 k-points, light settings) on 32 vCPUs, summing to 42 s.", "revPBE+D3 single point with band energies, 2 runs (136 atoms, 30 k-points, spin-polarised): 53 min (bands at 5 k-points) and 89 min (bands at 42 k-points) on 32 vCPUs (Intel Xeon).", "s-dftd3, D3 dispersion energies at several volumes (136 atoms): 1 s on 4 vCPUs (AMD EPYC).", "Together these used 7703 vCPU-hours."]}}